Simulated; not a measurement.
{"formula": "BiSbTe3", "space_group": "P2/m", "property": "point defect", "of": {"defect": "Sb on Bi's site"}, "method": {"name": "r²SCAN+rVV10 supercell at one k-point, searched from several starting structures in PBEsol, corrected for its size, and set against HSE06's band edges, with the energies of the states that are stable or nearly so from a larger supercell of 100 atoms", "program": "VASP 6.6.1, with our DFT code for the band edges and the permittivity, and pydefect 0.10.1 for the correction", "known_error": "This sort of defect wasn't checked systematically, but donors' levels deeper than 0.1 eV were 0.4 eV from measured ones on average, and anion vacancies' 0.6 eV; formation energies were 0.5 eV off for Schottky and Frenkel pairs, nearly all in halides, and a like calculation of neutral oxygen vacancies was 0.8 eV off; those tests had no larger supercell."}, "notes": ["An electron that might trap itself beside it wasn't sought. Only the nearest neighbours are listed, so longer bonds may be left out.", "The remaining notes are on the crystal's structure and ground state.", "The ground state's two gaps alone don't show whether spin–orbit coupling has inverted the bands.", "Without spin–orbit coupling, the gap in r²SCAN+rVV10 of a compound of Pb, Bi or Po can be far wider than the real one, as it is in PbTe and Bi₂Te₃.", "With spin–orbit coupling a gap in r²SCAN+rVV10 is usually too narrow, unless the bands are inverted, so it needn't be nearer the real one than the gap without."], "caution": "Some of these results are doubtful; see the notes after them.", "structure": {"cell": {"a": 7.521, "b": 4.338, "c": 10.715, "beta": 103.49}, "sites": [["Bi", "2m", 0.3964, 0, 0.1946], ["Sb", "2n", 0.1015, 0.5, 0.8087], ["Te", "1a", 0, 0, 0], ["Te", "1e", 0.5, 0.5, 0], ["Te", "2m", 0.207, 0, 0.6467], ["Te", "2n", 0.2762, 0.5, 0.3593]], "relaxed_in": "r²SCAN+rVV10", "starting_structure": "an ordered model of a disordered alloy, made by putting other elements into a structure from the Materials Project or the Crystallography Open Database and relaxing it with the learned potential PET-OMat"}, "values": {"host_band_gap_eV": 0.63, "stable_charges": [0], "transition_levels": [], "formation_energy_with_fermi_level_at_valence_band_top_eV": {"0": 0.01}, "formation_energy_with_fermi_level_in_mid_gap_eV": 0.01, "growth_for_these_energies": {"favours_the_defect": "most", "chemical_potentials_from_elements_at_0_K_eV": {"Sb": 0.0, "Bi": -0.34}, "in_equilibrium_with": ["solid BiSb₃Te₆ from the Materials Project"]}}, "ground_state": {"method": "r²SCAN+rVV10", "program": "our DFT code", "energy_above_hull_meV_per_atom": 0, "magnetic_order": "none"}, "notes_on_the_results": {"notes": ["Charges from +2 to −2 were calculated, in a supercell of 50 atoms whose images lie 11.5 Å apart. There, at one mean-value k-point, away from Γ, VASP relaxed 30 defect structures with PBEsol, and then, with r²SCAN+rVV10, the best at each charge that the defect held. A relaxation stops, often at its first step in the second functional, once it is predicted to gain under 4 meV more in the first or 8 meV in the second, and that gain is counted. One that runs out of steps may have up to 50 meV left. The size correction (after Kumagai and Oba) uses a static permittivity of 23 to 154 by axis, from our DFT code's perturbation theory with r²SCAN. That functional gives this crystal a direct gap of only 0.49 eV, so the permittivity is a rough one, from a coarse k-mesh that avoids the points of high symmetry.", "Aligned by the mean electrostatic potential, HSE06's valence-band top lies 0.14 eV below r²SCAN+rVV10's, and its conduction-band bottom 0.04 eV above r²SCAN+rVV10's, whose gap is 0.46 eV with the supercell's settings. These values leave out spin–orbit coupling, which narrows the ground state's gap by 0.37 eV. Unless it is said below, a deep level stays put while those edges move, so its depth changes by that edge's shift.", "With r²SCAN+rVV10, VASP also relaxed the states that are stable or nearly so in a larger supercell, of 100 atoms whose images lie 15.1 Å apart, and corrected them likewise. That changed their energies by +0.01 eV at 0. The results include those changes, while the structures and any other state's energy are the first cell's. Counting from the valence-band top, the first cell alone gave no level in the gap.", "The defect is neutral at every Fermi level, with no level in the gap.", "At a charge of 0, it has 6 Te at 2.97 to 3.21 Å, where Bi had 6 Te at 3.06 to 3.23 Å."]}, "run_times": {"this_property": ["Our DFT code, r²SCAN single point, 2 runs (10 atoms): 9 s (30 k-points) and 19 s (120 k-points) on 4 vCPUs (AMD EPYC).", "Our DFT code, r²SCAN single point with band energies (10 atoms, 72 k-points, bands at 124 k-points): 15 s on 16 vCPUs (AMD EPYC).", "Our DFT code, r²SCAN single point with band energies, 3 runs (10 atoms): from 14 s (70 k-points, bands at 4 k-points) to 20 s (72 k-points, bands at 33 k-points) on 4 vCPUs (AMD EPYC), summing to 49 s.", "Our DFT code, HSE06 single point with band energies (10 atoms, 50 k-points, bands at 7 k-points): 4.8 min on 16 vCPUs (AMD EPYC).", "Our DFT code, r²SCAN DFPT permittivity and Born charges with their ground state (10 atoms, 30 k-points): 2.0 min on 16 vCPUs (AMD EPYC).", "Our DFT code, r²SCAN DFPT Γ-point phonons with their ground state (10 atoms, 30 k-points): 6.3 min on 16 vCPUs (AMD EPYC).", "pydefect, finite-size charge corrections, 29 runs: 2 to 4 s each on 4 vCPUs (Intel Xeon), summing to 80 s.", "Its runs, timed or not, include those on the perfect crystal, and any on an element, but not those behind its hull of competing phases."]}}